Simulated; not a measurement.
{"formula": "Ce2Sb", "space_group": "I4/mmm", "property": "a calculation that gave no result", "of": {"calculation": "a slab", "settings": {"faces": 3, "most_electrons": 2100, "hybrid_electrons": 1200, "states": true, "thickness": 12, "hybrid": false}, "face": "(1 0 3)", "cut": "2 of 2"}, "method": {"name": "a slab, for the crystal as relaxed in r²SCAN+rVV10", "program": "dft"}, "notes": ["The remaining notes are on the crystal's structure and ground state.", "r²SCAN leaves the 4f electron of trivalent Ce at the Fermi level, which can make an insulator a metal. A partly filled 4f shell has several states in r²SCAN, and a calculation can end in one that is up to 0.1 eV per atom above the lowest.", "r²SCAN+rVV10 can give a metal moments that are too large, or that the real one lacks, and can choose the wrong order."], "caution": "Some of these results are doubtful; see the notes after them.", "structure": {"cell": {"a": 4.482, "c": 18.111}, "sites": [["Ce", "4c", 0, 0.5, 0], ["Ce", "4e", 0, 0, 0.18], ["Sb", "4e", 0, 0, 0.3637]], "relaxed_in": "r²SCAN+rVV10", "starting_structure": "a measured one from the Crystallography Open Database"}, "ground_state": {"method": "r²SCAN+rVV10", "program": "dft", "energy_above_hull_meV_per_atom": 0, "magnetic_order": "ferrimagnetic"}, "notes_on_the_results": {"notes": ["Those differ slightly, which adds to the error of any difference between the runs, and can by itself fail a check.", "The slab of (1 0 3) gave no values. A run needed more time or memory than it was given.", "The remaining notes are on the crystal's structure and ground state.", "A further run with spin–orbit coupling ended with markedly other moments than the ground state's, which may or may not be the coupling's doing."]}, "run_times": {"this_calculation": ["The learned potential PET-OMat, first guess at the structure, which DFT may not use (6 atoms): 9 s on 4 vCPUs (Intel Xeon).", "The learned potential PET-OMat, screening and relaxations of candidate slabs, 3 runs (at most 96 atoms): from 42 s (1 face) to 4.2 min (12 faces) on 16 vCPUs, summing to 5.8 min.", "r²SCAN+rVV10 relaxation in a fixed cell (12 atoms, 81 k-points, spin-polarised, cell with vacuum, 6 steps): 8.7 min on 16 vCPUs (Intel Xeon).", "r²SCAN+rVV10 single point, 2 runs (spin-polarised): 7.1 min (6 atoms, 1,352 k-points) and 27 min (12 atoms, 169 k-points, cell with vacuum) on 16 vCPUs (Intel Xeon).", "r²SCAN+rVV10 relaxation in a fixed cell, 2 runs (18 atoms, 36 k-points, spin-polarised, cell with vacuum): 21 min (10 steps) and 30 min (8 steps) on 16 vCPUs (Intel Xeon).", "r²SCAN+rVV10 single point, 4 runs (spin-polarised): from 93 s (6 atoms, 1,235 k-points) to 21 min (18 atoms, 65 k-points, cell with vacuum) on 16 vCPUs (Intel Xeon), summing to 37 min.", "r²SCAN+rVV10 relaxation in a fixed cell, with its SCF unconverged, 4 runs (36 atoms, 18 k-points, spin-polarised, cell with vacuum): 73 min to 2.1 h each on 16 vCPUs, summing to 6.5 h.", "r²SCAN+rVV10 relaxation in a fixed cell, out of memory, 2 runs (36 atoms, 18 k-points, spin-polarised, cell with vacuum): 2 to 3 s each on 32 vCPUs (Intel Xeon).", "Together these used 140 vCPU-hours."]}}